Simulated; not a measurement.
{"formula": "MnPO4", "space_group": "Pnma", "property": "core-level binding energy in X-ray photoemission", "of": {"line": "O 1s"}, "method": {"name": "r²SCAN+U (U = 1.7 eV on Mn) without the valence electrons' spin–orbit coupling, with a core electron taken out of one atom in a supercell of 96 atoms, and the valence electrons relaxed (ΔSCF)", "program": "dft", "known_error": "We have set no line with a U against a measurement. Without one, r²SCAN's own energies in crystals with a gap were usually too high, by up to 1.3 eV for a 1s line and 3.8 for others."}, "notes": ["The spins were started in the crystal's antiferromagnetic order.", "Counted from the valence band's top, an energy tells as much of that top as of the atom's charge, and a spectrum that is counted from the Fermi level would lie higher.", "The sites of O are numbered as the structure lists them, and a value without a site is the mean over its atoms.", "The energies are the calculation's own, with no measured line to set their scale. In the supercell, the DFT code's search for a lower state of the electrons was off. Satellites, vibrations and surfaces are left out.", "The remaining notes are on the crystal's structure and ground state.", "In our tests on oxides, the gap in r²SCAN with a U missed measured ones by 0.5 eV on average, and was about as often too wide as too narrow.", "r²SCAN+U can choose the wrong magnetic order, or give one to a crystal that really has none."], "structure": {"cell": {"a": 9.681, "b": 5.941, "c": 4.812}, "sites": [["Mn", "4c", 0.2133, 0.25, 0.0839], ["P", "4c", 0.4023, 0.25, 0.6013], ["O", "4c", 0.0583, 0.25, 0.8505], ["O", "4c", 0.3773, 0.25, 0.2874], ["O", "8d", 0.1673, 0.5476, 0.2478]], "relaxed_in": "r²SCAN+U (U = 1.7 eV on Mn)", "starting_structure": "a calculated one from the Open Quantum Materials Database"}, "values": {"binding_energy_from_the_valence_band_top_eV": 529.42, "binding_energy_from_the_valence_band_top_by_site_eV": {"O1": 529.4, "O2": 529.41, "O3": 529.44}, "counted_from": "the valence band's top"}, "ground_state": {"method": "r²SCAN+U", "program": "dft", "energy_above_hull_meV_per_atom": 16, "magnetic_order": "antiferromagnetic"}, "notes_on_the_results": {"notes": ["The same calculation in plain r²SCAN gives a mean of 529.83 eV.", "The hole leaves the supercell charged. The DFT code adds 0.45 eV for its periodic images, with the electrons' permittivity of 3.7 to 5.0 that it gives in PBEsol+U.", "The remaining notes are on the crystal's structure and ground state.", "The crystal lies 16 meV per atom above another structure of this formula, one built by analogy with a form of MnAsO₄, in space group P2_1/c."]}, "run_times": {"this_property": ["r²SCAN+U single point (24 atoms, 32 k-points, spin-polarised): 24 s on 4 vCPUs (Intel Xeon).", "PBEsol+U DFPT permittivity and Born charges with their ground state (24 atoms, 90 k-points, 192-point k-mesh for the field's response in a reduced basis, spin-polarised): 4.1 min on 16 vCPUs (AMD EPYC).", "pydefect, image-charge correction: 2 s on 4 vCPUs (AMD EPYC).", "r²SCAN+U ΔSCF core-level binding energy from a ground state and a core-hole run, 3 runs (96 atoms, 2×2×2 k-mesh, spin-polarised): 2.2 to 4.8 min each on 16 vCPUs, summing to 11 min.", "r²SCAN single point (24 atoms, 32 k-points, spin-polarised): 41 s on 4 vCPUs (Intel Xeon).", "r²SCAN ΔSCF core-level binding energy from a ground state and a core-hole run, 3 runs (96 atoms, 2×2×2 k-mesh, spin-polarised): 2.8 to 5.7 min each on 16 vCPUs (AMD EPYC), summing to 11 min.", "Together these used 7.0 vCPU-hours."]}}